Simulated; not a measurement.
{"formula": "MnTcO4Cl", "space_group": "C2/m", "property": "magnetic ordering temperature, exchange couplings and magnons", "method": {"name": "r²SCAN+U (U = 1.7 eV on Mn) fit to collinear orders' energies, with a classical Monte Carlo", "program": "The DFT code and UppASD 6.0.2", "known_error": "On oxides and fluorides with a U it was mostly too low, and came within a quarter of the measured ordering temperature for 7 of 9 in our first test but only 1 of 11 in a second, where it gave 0.1 to 2 times the measured one, and it was far too high for a ferromagnetic iodide."}, "notes": ["These values belong to the calculated collinear order, which may well not be the real one, and another order would have others.", "The couplings are from the energies of collinear orders, with the relaxed crystal held. 14 runs were made, in cells of up to 28 atoms. The k-meshes have 24 to 45 points.", "The Curie–Weiss temperature is much rougher than an ordering temperature, and can have the wrong sign where couplings compete.", "A coupling's neighbours are the number of such pairs that an atom of its first site has, on average.", "With the same couplings, quantum spins S would have mean-field and Curie–Weiss temperatures (S + 1)/S times as large as these classical ones.", "With a U the couplings and magnons may still be too strong. Classical spins order too low, which can hide that in the temperature.", "The remaining notes are on the crystal's structure and ground state.", "In our tests on oxides of divalent Mn or Ni, the gap in r²SCAN with a U was mostly too narrow, by up to 1.8 eV.", "r²SCAN+U can choose the wrong magnetic order, or give one to a crystal that really has none."], "caution": "Some of these results are doubtful; see the notes after them.", "structure": {"cell": {"a": 9.04, "b": 7.058, "c": 9.41, "beta": 120.01}, "sites": [["Mn", "4i", 0.1633, 0, 0.2033], ["Tc", "4i", 0.3623, 0, 0.6657], ["O", "4i", 0.2105, 0, 0.4607], ["O", "4i", 0.4389, 0, 0.3163], ["O", "8j", 0.1631, 0.3025, 0.243], ["Cl", "4i", 0.1482, 0, 0.9361]], "relaxed_in": "r²SCAN+U (U = 1.7 eV on Mn)", "starting_structure": "a calculated one from the Alexandria database"}, "values": {"neel_temperature_K": null, "mean_field_temperature_K": null, "curie_weiss_temperature_K": -57, "model_keeps_the_order": null, "magnon_bandwidth_meV": null, "mean_spins_with_what_they_induce_μB": {"Mn": 5.0}, "chief_couplings": [{"pair": "Mn–Mn", "distance_Å": 3.47, "neighbours": 1, "spins": "opposed", "J_meV": -2.4}, {"pair": "Mn–Mn", "distance_Å": 5.73, "neighbours": 4, "spins": "half opposed", "J_meV": -1.1}, {"pair": "Mn–Mn", "distance_Å": 5.85, "neighbours": 1, "spins": "opposed", "J_meV": -3.09}, {"pair": "Mn–Mn", "distance_Å": 6.11, "neighbours": 2, "spins": "half opposed", "J_meV": -1.87}, {"pair": "Mn–Mn", "distance_Å": 7.06, "neighbours": 2, "spins": "opposed", "J_meV": -0.57}]}, "ground_state": {"method": "r²SCAN+U", "program": "dft", "energy_above_hull_meV_per_atom": 9, "magnetic_order": "antiferromagnetic"}, "notes_on_the_results": {"notes": ["They are fitted to E = −Σ J e·e over pairs of unit vectors, so a positive J favours parallel spins. There are 6 couplings, out to 7.1 Å, which take in those of longer bonds. Of the couplings, 1 is too small to tell from none, and taken as none. The fit misses the energies by 0.14 meV per spin, where those energies span 11 meV per spin. So large a misfit could hide weak couplings that matter, so the results are rough.", "All of one atom's couplings add up to: Mn +6.62 meV. In such a sum each counts as positive where it favours this order. In the model, parallel spins lie 11 meV per spin above this order, with the structure held.", "Cooled in UppASD, the model ends in a spiral or canted state, 0.22 meV per spin below this order. That gain is 6.2% of the cooled state's energy. In that state the Mn–Mn pairs at 5.73 Å that are parallel in this order have a mean cosine of −0.71, and the Mn–Mn pairs at 6.11 Å that are parallel in this order have a mean cosine of −0.60. The gain is under twice what the fit misses its own energies by, so it doesn't show which state is really lower.", "In a classical Monte Carlo (UppASD) the cooled state orders at 9.6 K, against 27 K in mean field. Since that state isn't the collinear order that was calculated, neither of its temperatures is given as a value."]}, "run_times": {"this_property": ["r²SCAN+U single point, 12 runs (28 atoms, 24 k-points, spin-polarised): 15 to 27 s each on 16 vCPUs (Intel Xeon), summing to 4.2 min.", "r²SCAN+U single point, 2 runs (14 atoms, 45 k-points, spin-polarised): 12 to 35 s each on 4 vCPUs (Intel Xeon).", "UppASD, classical Heisenberg Monte Carlo temperature scan with the model's ground state (4 spins and 20 couplings per cell, supercells of some thousands of spins): 33 s on 16 vCPUs (AMD EPYC).", "Together these used 79 vCPU-minutes."]}}